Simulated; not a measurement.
{"formula": "CrRuIr2", "space_group": "P4/mmm", "property": "Mössbauer parameters", "of": {"nucleus": "99Ru"}, "method": {"name": "r²SCAN", "program": "dft", "known_error": "In our tests its isomer shifts missed 11 measured ones by 0.06 mm/s on average, of a range of 1.9."}, "notes": ["The parameters are for atoms at rest. Velocities are for the γ ray of 89.4 keV. The coupling is eQVzz, for the excited level's tabulated quadrupole moment Q of +231 mb (Stone, IAEA, INDC(NDS)-0833, 2021).", "The hyperfine field rests on the calculated magnetic order, leaves out its orbital and dipolar parts, which can be as large, and isn't given as a value. In our tests on two oxides, with parallel spins, it was 0.9 and 2.9 times the measured one.", "The isomer shift is against Ru metal, from the density at the nucleus by a straight line that is fitted to the measured shifts of 11 sites. Four of those are complex ions, which we calculated in salts of our own choice. We haven't compared this nucleus's calculated couplings with measured ones.", "Spin–orbit coupling is left out, which can move the gradients at and beside Ir. In our tests it moved some heavy elements' by next to nothing, and Bi's in Bi₂Se₃ by over half.", "The gradients are those of the magnetic state, whose order, uneven filling of the orbitals or slight distortion can give a site a gradient or an asymmetry that the structure's symmetry forbids.", "The remaining notes are on the crystal's structure and ground state.", "r²SCAN puts the magnetic metals Cr, Fe and Co too low in energy beside many of their compounds, so one that has been made can seem unstable, most of all where that element is among its competing phases.", "The magnetic orders were compared without spin–orbit coupling, which is strong on Ru, and can change which is lowest.", "r²SCAN can give a metal moments that are too large, or that the real one lacks, and can choose the wrong order."], "structure": {"cell": {"a": 3.805, "c": 3.783}, "sites": [["Cr", "1a", 0, 0, 0], ["Ru", "1c", 0.5, 0.5, 0], ["Ir", "2e", 0, 0.5, 0.5]], "relaxed_in": "r²SCAN", "starting_structure": "a calculated one from the Alexandria database"}, "values": {"sites": {"Ru": {"isomer_shift_mm_per_s": -0.06, "quadrupole_coupling_mm_per_s": -0.12, "Vzz_1e21_V_per_m2": -1.5, "asymmetry": 0, "Vzz_axis": "along c", "contact_hyperfine_field_T": null}}}, "ground_state": {"method": "r²SCAN", "program": "dft", "energy_above_hull_meV_per_atom": 21, "magnetic_order": "ferrimagnetic"}, "notes_on_the_results": {"notes": ["At Ru the calculation gives a contact hyperfine field of −3.3 T, counted as positive along the crystal's net spin moment.", "By Löwdin's projections, Ru's d orbitals hold 7.22 electrons, and dxy + dx²−y² − (dxz + dyz)/2 − dz² is +0.07, with z along the axis of Vzz. These counts move charge from anions to cations, so they compare only between sites with like neighbours, and to about 0.03 electron. A positive imbalance makes Vzz more positive, but uneven p orbitals, which aren't counted, often outweigh it."]}, "run_times": {"this_property": ["r²SCAN single point with electric field gradients, 2 runs (4 atoms, spin-polarised): 45 s (6,750 k-points) and 1.7 min (17,640 k-points) on 16 vCPUs (Intel Xeon).", "r²SCAN single point (4 atoms, 3,920 k-points, spin-polarised): 2.1 min on 4 vCPUs (Intel Xeon).", "Together these used 47 vCPU-minutes."]}}